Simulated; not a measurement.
{"property": "adsorption energy", "adsorbate": "HF", "adsorbate_name": "hydrogen fluoride", "adsorbate_formula": "HF", "surface": "bare rutile SnO₂(110)", "series": ["Adsorption of the hydrides of C, N, O and F on bare rutile SnO₂(110), changing the element", "Adsorption of the hydrogen halides on bare rutile SnO₂(110), changing the halogen", "Adsorption of fluorinating gases on bare rutile SnO₂(110), changing the gas", "Adsorption of HF on bare oxides, changing the oxide", "Adsorption of HF on the bare (110) faces of rutile oxides, changing the metal", "Adsorption of HF on rutile SnO₂(110), changing how the surface is ended"], "definition": "The energy of the slab with one adsorbate, less those of the relaxed clean slab and the free adsorbate, so that a negative one means binding. It has no zero-point, thermal or spin–orbit term.", "method": "Plane-wave PAW DFT, with a dipole correction and Gaussian smearing of 0.01 eV, extrapolated to none. r²SCAN+rVV10 relaxed the slabs at a cutoff of 570 eV with the Γ point. rev-vdW-DF2, RPBE-D3, HSE06-D3 and ωB97M-V are self-consistent single points on those structures, at 510 eV (570 for ωB97M-V). D3 is the dftd3 library's, with zero damping for RPBE and Becke–Johnson damping for HSE06. The free adsorbate is in a box, at Γ. The DFT code's cutoffs are the middle of a smooth edge, and its single points have its search for lower electronic states. The slab's runs have no spin, and that with the adsorbate was tested for a magnetic state.", "slab": "The slab was cut from the bulk crystal, with 4 trilayers, of which the lowest 2 are held. Its back is bare and relaxed. Its cell has 96 O and 48 Sn, and one adsorbate on one side, which is 0.78 per nm².", "search": "The learned potential PET-MAD with D3 proposed poses from 80 starts and 24 further moves, and a second search proposed other sites for a product. DFT took a few steps in 9 trials, and went on to relax 6. The search was for the whole molecule, and didn't look for its reactions, whose products may lie much lower. Starts were put in contact, so a barrier may lie between the gas and a structure here.", "known_errors": "Against 25 measured energies of small molecules on bare MgO, TiO₂ and ZnO, r²SCAN+rVV10 passed our check. It missed them by 0.12 eV on average (20% of their mean), always binding too strongly, and changes between like cases by 0.08 eV (23%). The other methods' errors in the energies were 9% in rev-vdW-DF2, 17% in RPBE-D3, 24% in HSE06-D3 and 19% in ωB97M-V. None of those adsorbates split or took the slab's atoms, so this case counts as unchecked. In 76 adsorptions of molecules on silicon and, less often, its oxide and nitride, mostly weak ones, the mean differences from our values corrected to CCSD(T) were 8% (0.05 eV) for r²SCAN+rVV10, 10% for rev-vdW-DF2, 12% for ωB97M-V, 15% for RPBE-D3 and 17% for HSE06-D3. In 70 random cases, two searches that were at least as thorough as this one differed by over 0.05 eV in five (by up to 1.2 eV, or about 50%), and in a sixth only one of them found a minimum with the molecule whole. So a lower structure is missed in a few per cent or more. In 25 cases, 1.3 to 2 times the area moved the energy by 0.02 eV on average (1%), and 0.19 at most. In 27 cases on nine crystalline faces, a slab half as thick again moved it by 0.01 eV on average (1%) and 0.08 at most, but on rutile TiO₂(110) the thickness moved it by up to 0.3 eV (12%).", "notes": ["Binding on this face changes with the number of layers. On the bare slab, split water is bound about 0.1 eV (6%) more weakly than with five or six."], "outcome": "No start stayed whole when DFT relaxed it, even one that began with no bond to the surface, so there is no value for the whole adsorbate. The rest is for the lowest product of those starts or of the same at other sites, which needn't be the lowest that there is.", "energy_of_that_product_eV": {"r²SCAN+rVV10": -2.29, "rev-vdW-DF2": -1.93, "RPBE-D3": -1.78, "HSE06-D3": -2.17, "ωB97M-V": -2.31}, "agreement": "The 5 functionals agree on the sign. They span 0.53 eV, or 23% of r²SCAN+rVV10's value.", "in_r²SCAN+rVV10": {"geometry": {"about": "A bond here is a distance within 0.4 Å of the sum of two covalent radii, or 0.3 Å with H.", "binding": "It is split into F (bonded to the surface's Sn) and H (bonded to the surface's O). Within the adsorbate 1 F–H bond opened.", "bonds_to_the_surface": {"adsorbate F to surface Sn (which had bonds to 5 O)": {"ang": [1.96], "bond_index_ICOBI": [0.51]}, "adsorbate H to surface O (which had bonds to 2 Sn)": {"ang": [0.98], "bond_index_ICOBI": [0.75]}}, "hydrogen_bonds_ang": [{"surface O–H···F": 1.94}], "height_of_its_lowest_F_over_the_outermost_O_ang": 0.51, "largest_move_in_the_slab_but_for_H_ang": {"O": 0.23}, "shortest_distance_to_its_periodic_images_ang": 10.71}, "rVV10's_term_within_the_whole_eV": -0.12, "bader_charges_e": {"net_on_the_adsorbate's_atoms": -0.1, "at_its_closest_bonds_before_and_after": {"adsorbate F": [-0.72, -0.75], "surface Sn (which had bonds to 5 O)": [2.53, 2.64], "adsorbate H": [0.72, 0.64], "surface O (which had bonds to 2 Sn)": [-1.22, -1.26]}}, "dipole_of_the_free_adsorbate_debye": 1.79, "shift_of_the_vacuum_level_on_adsorption_eV": 0.03, "structure": {"about": "In Å, from the slab's nearest atom, with z along the outward normal.", "cell_ang": [[11.709, 0.0, 0.0], [4.018, 10.997, 0.0], [0.0, 0.0, 30.0]], "adsorbate": ["F 1.59 -2.27 0.51", "H 0.47 -0.68 0.53"], "nearest_atoms_of_the_slab": ["O 0.00 0.00 0.00", "Sn 1.84 -2.63 -1.40", "Sn -1.43 -0.87 -1.29", "Sn 1.30 1.05 -1.29", "O 2.46 -0.63 -1.50", "O -0.25 -2.53 -1.50", "O 3.90 -2.72 -1.30", "O 1.22 -4.60 -1.30", "O -0.12 0.17 -2.58", "O 2.55 1.91 -0.03", "O -2.67 -1.74 -0.03", "O 0.02 2.71 -1.24", "O -2.55 0.91 -1.24", "Sn 4.48 -0.81 -1.59", "Sn -0.78 -4.48 -1.59", "O 3.78 -5.41 -0.01"]}}, "orbital_levels_from_the_vacuum_eV": {"about": "A thin slab's edges differ from a thick crystal's, and may be those of either face. An empty level within 1.2 eV of the vacuum is left out.", "r²SCAN+rVV10": {"clean_slab_over_the_whole_zone": {"highest_filled": -7.83, "lowest_empty": -6.4}, "free_adsorbate": {"highest_filled": -10.07}, "with_the_adsorbate_on_the_mesh": {"highest_filled": -7.88, "lowest_empty": -6.4, "shares_of_those_on_the_adsorbate": [0.0, 0.0]}}, "HSE06": {"clean_slab_over_the_whole_zone": {"highest_filled": -8.64, "lowest_empty": -6.22}, "free_adsorbate": {"highest_filled": -11.42}, "with_the_adsorbate_on_the_mesh": {"highest_filled": -8.7, "lowest_empty": -6.22, "shares_of_those_on_the_adsorbate": [0.0, 0.0]}}}, "runs_below": "They are those on the slab with its adsorbate, and any that ran out of memory. The references' had like inputs, and are left out with their warnings. The first steps were stopped after six on purpose, which the DFT code can call a failure.", "run_times": ["search for poses with the learned potential PET-MAD-S 1.6.0 and D3 (146 atoms): 765 s on 16 vCPUs (AMD EPYC).", "r²SCAN+rVV10 first steps from several poses in the DFT code, 3 runs (146 atoms): 230 to 402 s each on 8 vCPUs (AMD EPYC).", "r²SCAN+rVV10 relaxation, 6 runs (146 atoms): 144 to 368 s each on 8 vCPUs (AMD EPYC).", "relaxations with a learned potential, and not DFT (146 atoms): 26 s on one shared H100.", "r²SCAN+rVV10 single point (146 atoms): 284 s on 8 vCPUs (AMD EPYC).", "rev-vdW-DF2 and RPBE single points (146 atoms): 77 s on 8 vCPUs (AMD EPYC).", "HSE06 single point (146 atoms): 14 s on one H200.", "ωB97M-V single point (146 atoms): 30 s on one H200."]}